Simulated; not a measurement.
{"property": "adsorption energy", "adsorbate": "SiMe3(NC4H8)", "adsorbate_name": "trimethyl(pyrrolidino)silane", "adsorbate_formula": "C7H17NSi", "surface": "TiN(111), with a full layer of NH in the places of the next N", "series": ["Adsorption of trimethylsilyl compounds, Me3SiX, on TiN(111), with a full layer of NH in the places of the next N, changing the group X", "Adsorption of SiMe3(NC4H8) on TiN(111), changing how the surface is ended"], "definition": "The energy of the slab with one adsorbate, less those of the relaxed clean slab and the free adsorbate, so that a negative one means binding. It has no zero-point, thermal or spin–orbit term.", "method": "Plane-wave PAW DFT, with a dipole correction and Gaussian smearing of 0.2 eV, extrapolated to none. r²SCAN+rVV10 relaxed the slabs at a cutoff of 570 eV with a shifted 2×2 mesh, and their energies are single points with a shifted 3×3 mesh. rev-vdW-DF2 and vdW-DF2 each relaxed the lowest structure and its references again, with no search of its own (so a looser form may be lower in it) and with the slab scaled to its own lattice, at 510 eV (570 for vdW-DF2). The free adsorbate is in a box, at Γ with 0.01 eV of smearing, relaxed from a conformer that the learned potential OrbMol chose. The DFT code's cutoffs are the middle of a smooth edge, and its single points have its search for lower electronic states. The slab's runs have no spin.", "slab": "The slab was cut from the bulk crystal, with 7 atomic layers, of which 4 are Ti. The lowest 3 are held at the bulk's places. A held layer of O covers its back. Its cell has 48 Ti, 48 N, 12 H and 12 O, and one adsorbate on one side, which is 1.08 per nm².", "search": "The learned potential PET-MAD with D3 and another learned potential proposed poses from 240 starts and 48 further moves. DFT took a few steps in 10 trials, and went on to relax 4. The search was for the whole molecule, and didn't look for its reactions, whose products may lie much lower. Starts were put in contact, so a barrier may lie between the gas and a structure here.", "known_errors": "This sort of face wasn't checked against measurements. On others r²SCAN+rVV10 mostly bound small adsorbates too strongly, with mean errors of 23% for atoms, radicals and CO on bare metals, 31% for other molecules there and 41% on bare conducting compounds. Against the RPA on its own structures, on Cu, Ru, Mo and TiN, r²SCAN+rVV10 bound molecules more strongly by 0.42 eV on average (44%, in 38 cases), and atoms and radicals by 0.45 eV (12%, in 17). rev-vdW-DF2 did so by 21% and 13%. In 70 random cases, two searches that were at least as thorough as this one differed by over 0.05 eV in five (by up to 1.2 eV, or about 50%), and in a sixth only one of them found a minimum with the molecule whole. So a lower structure is missed in a few per cent or more. In 25 cases, 1.3 to 2 times the area moved the energy by 0.02 eV on average (1%), and 0.19 at most. On ten metallic faces two more held layers moved CO's and O's energies by 0.06 eV on average (2%), and by 0.13 at most.", "notes": ["The full, ordered layer is an idealised ending.", "Relaxed again without the slab, the molecule ended 0.01 eV below its first form in r²SCAN+rVV10, and the energies count from that lower one, which needn't be the lower in the other functionals."], "adsorption_energy_eV": {"r²SCAN+rVV10": -0.77, "rev-vdW-DF2": -0.68, "vdW-DF2": -0.69}, "agreement": "The 3 functionals agree on the sign. They span 0.09 eV, or 12% of r²SCAN+rVV10's value.", "log10_of_the_desorption_rate_per_s": {"about": "Only an estimate, which takes the binding energy for the barrier. Its prefactor of 1e16 per second is assumed, and could be off by two or three powers of ten. Each 0.1 eV of error in the energy is about another, and r²SCAN+rVV10 mostly binds too strongly, so the true rate is probably higher, and may lie outside the range. A reaction may come first.", "150 °C": {"r²SCAN+rVV10": 7, "range_over_the_functionals": [7, 8]}, "300 °C": {"r²SCAN+rVV10": 9, "range_over_the_functionals": [9, 10]}}, "in_r²SCAN+rVV10": {"geometry": {"about": "A bond here is a distance within 0.4 Å of the sum of two covalent radii, or 0.3 Å with H.", "binding": "No atom of it is within bonding distance of the surface. It accepts 1 hydrogen bond.", "hydrogen_bonds_ang": [{"surface N–H···N": 2.4}], "height_of_its_lowest_C_over_the_outermost_N_ang": 3.12, "largest_move_in_the_slab_but_for_H_ang": {"Ti": 0.03}, "shortest_distance_to_its_periodic_images_ang": 3.25}, "parts_of_the_energy_eV": {"straining_the_slab": 0.03, "straining_the_adsorbate": 0.01, "between_its_periodic_images_without_the_slab": -0.03, "joining_the_two_in_those_shapes": -0.78}, "rVV10's_term_within_the_whole_eV": -0.58, "bader_charges_e": {"net_on_the_adsorbate's_atoms": -0.01, "at_its_closest_bonds_before_and_after": {"surface H (which had bonds to 1 N)": [0.35, 0.39], "adsorbate N (which had bonds to 2 C and 1 Si)": [-1.51, -1.49]}}, "dipole_of_the_free_adsorbate_debye": 0.63, "work_function_clean_and_covered_eV": [2.49, 2.46], "other_relaxed_structures": [{"binding": "No atom of it is within bonding distance of the surface, and it has no ordinary hydrogen bond.", "energy_from_the_same_zero_eV": -0.75}], "structure": {"about": "In Å, from the slab's nearest atom, with z along the outward normal.", "cell_ang": [[10.347, 0.0, 0.0], [-5.174, 8.961, 0.0], [0.0, 0.0, 34.0]], "adsorbate": ["Si -4.67 2.64 2.96", "C -4.66 4.43 2.43", "H -4.51 4.53 1.35", "H -5.60 4.92 2.68", "H -3.86 4.99 2.92", "C -6.14 1.72 2.27", "H -6.12 1.66 1.18", "H -6.17 0.69 2.66", "H -7.07 2.21 2.57", "C -4.74 2.58 4.83", "H -5.66 3.05 5.21", "H -4.73 1.55 5.20", "H -3.90 3.10 5.29", "C -0.92 1.47 2.11", "C -1.58 0.18 2.61", "C -3.07 0.43 2.36", "N -3.22 1.90 2.35", "C -1.92 2.54 2.55", "H 0.08 1.63 2.51", "H -0.86 1.46 1.02", "H -1.22 -0.71 2.09", "H -1.38 0.05 3.67", "H -3.39 0.01 1.40", "H -3.68 -0.05 3.14", "H -1.74 2.82 3.60", "H -1.84 3.45 1.94"], "nearest_atoms_of_the_slab": ["H 0.00 0.00 0.00", "H -5.21 3.07 0.00", "H -0.04 3.12 0.00", "H -7.89 1.57 0.01", "H -2.65 -1.46 0.01", "H -5.25 6.08 0.01", "H -5.25 0.05 0.00", "H -2.80 1.68 0.00", "H -2.65 4.57 0.01", "N -0.06 0.08 -1.01", "N -2.66 1.59 -1.00", "N -0.07 3.08 -1.01", "N -5.24 3.08 -1.01", "N -7.83 1.58 -1.00", "N -5.24 0.09 -1.01", "N -2.65 -1.41 -1.00", "N -5.24 6.07 -1.01", "N -2.66 4.57 -1.00", "Ti -4.38 4.57 -2.08", "Ti -1.79 0.10 -2.05", "H -7.82 4.56 0.01", "Ti 0.79 1.59 -2.08", "Ti -1.79 3.08 -2.07", "Ti -6.97 3.08 -2.07", "H -0.07 6.06 0.01", "Ti -4.38 1.58 -2.09", "Ti -6.97 0.09 -2.07", "H -7.84 -1.42 0.01"]}}, "as_the_other_functionals_relaxed_it": {"rev-vdW-DF2": {"lattice_longer_by_percent": 0.1, "binding": "No atom of it is within bonding distance of the surface, and it has no ordinary hydrogen bond.", "distance_from_its_H_to_H_ang": 2.02}, "vdW-DF2": {"lattice_longer_by_percent": 2.5, "binding": "No atom of it is within bonding distance of the surface, and it has no ordinary hydrogen bond.", "distance_from_its_H_to_H_ang": 2.07}}, "orbital_levels_from_the_vacuum_eV": {"about": "An empty level within 1.2 eV of the vacuum is left out.", "r²SCAN+rVV10": {"free_adsorbate": {"highest_filled": -4.74}}}, "runs_below": "They are those on the slab with its adsorbate, and any that ran out of memory. The references' had like inputs, and are left out with their warnings. The first steps were stopped after six on purpose, which the DFT code can call a failure.", "run_times": ["run in the DFT code that needed more memory, 2 runs: 47 to 50 s each on 8 vCPUs (AMD EPYC).", "relaxations with a learned potential, and not DFT (146 atoms): 50 s on one shared H100.", "search for poses with the learned potential PET-MAD-S 1.6.0 and D3 (146 atoms): 1,749 s on 16 vCPUs (AMD EPYC).", "r²SCAN+rVV10 first steps from several poses in the DFT code, 3 runs (146 atoms): 714 to 2,499 s each on 8 vCPUs (Intel Xeon).", "r²SCAN+rVV10 relaxation, 3 runs (146 atoms): 91 to 451 s each on 8 vCPUs (AMD EPYC).", "r²SCAN+rVV10 single point, 4 runs (146 atoms): 318 to 944 s each on 16 vCPUs (AMD EPYC, Intel Xeon).", "rev-vdW-DF2 relaxation (146 atoms): 184 s on 8 vCPUs (AMD EPYC).", "rev-vdW-DF2 single point (146 atoms): 75 s on 16 vCPUs (AMD EPYC).", "vdW-DF2 relaxation (146 atoms): 380 s on 8 vCPUs (AMD EPYC).", "vdW-DF2 single point (146 atoms): 112 s on 16 vCPUs (AMD EPYC)."]}